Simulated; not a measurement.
{"formula": "ZrAg", "space_group": "P4/nmm", "property": "relaxed structure and ground state", "method": {"name": "B3LYP", "program": "dft", "in_general": "The crystal is relaxed with density functional theory in a plane-wave PAW code, using B3LYP, a hybrid functional that was fitted to molecules, with a fifth of exact exchange, with spin. DFT starts from a learned potential's guess (PET-MAD or PET-OMat) where that lies near the starting structure, and from the starting structure too where the guess goes far. A few collinear magnetic orders are tried wherever a moment survives, and the relaxation keeps the starting symmetry unless such an order lowers it. All this is at 0 K, for perfectly ordered crystals, without zero-point energy, spin–orbit coupling, a Hubbard U or long-range dispersion forces. Here r²SCAN relaxes each crystal first and searches its magnetic orders. B3LYP then relaxes it again on a coarser k-mesh, and its energy is corrected to the usual mesh by the change that r²SCAN shows between the two. In HSE06, where we tested it, that leaves an error of about 2 meV per atom in an insulator, and up to 20 in a metal. Where both functionals give a crystal no moments and a gap of over 0.15 eV, and r²SCAN shows that the coarser mesh displaces its structure, that is corrected in the same way."}, "notes": ["B3LYP began from r²SCAN's result, and ran on a coarser k-mesh. Its energy is corrected to the usual mesh by the change that r²SCAN shows between the two, which in a metal leaves it uncertain by 5 to 20 meV per atom."], "values": {"volume_Å3_per_atom": 20.87, "density_g_per_cm3": 7.92, "formation_energy_eV_per_atom": -0.131, "band_gap_eV": 0.0, "magnetic_order": "none"}, "structure": {"origin_choice": 2, "cell": {"a": 3.522, "c": 6.731}, "sites": [["Zr", "2c", 0.25, 0.25, 0.1399], ["Ag", "2c", 0.25, 0.25, 0.616]], "relaxed_in": "B3LYP", "starting_structure": "a measured one from the Crystallography Open Database", "before_relaxation": {"space_group": "P4/nmm", "origin_choice": 2, "cell": {"a": 3.468, "c": 6.603}, "sites": [["Zr", "2c", 0.25, 0.25, 0.145], ["Ag", "2c", 0.25, 0.25, 0.605]]}}, "measured": ["Measured at an unlisted temperature: a = 3.468 Å and c = 6.603 Å (Acta Chemica Scandinavica, 1952; COD 1509569). The relaxed volume is 5.1% larger. In the measured cell, the relaxed fractional coordinates put every atom within 0.08 Å of its measured place."], "notes_on_the_results": {"notes": ["Relaxed ZrAg: space group P4/nmm, 4 atoms in the primitive cell, 20.87 Å³ per atom, 7.92 g/cm³", "Neighbours: Zr has 6 Ag (4 at 2.98, 1 at 3.20 and 1 at 3.53 Å) and 8 Zr (4 at 3.12 and 4 at 3.52 Å). Ag has 4 Ag at 2.94 Å and 6 Zr (4 at 2.98, 1 at 3.20 and 1 at 3.53 Å) [4 more Ag at 3.52 Å].", "Formation energy: −0.131 eV per atom, from hcp Zr (space group P6_3/mmc) and fcc Ag (space group Fm-3m).", "Magnetism: no moments. No lower state with moments came from a search in r²SCAN.", "r²SCAN had relaxed the crystal to 20.00 Å³ per atom.", "Band gap (B3LYP): none, so it is a metal."]}, "run_times": {"this_calculation": ["r²SCAN single point, 6 runs (4 atoms): from 4 s (128 k-points, spin-polarised) to 21 s (2,560 k-points) on 4 vCPUs (AMD EPYC), summing to 53 s.", "r²SCAN relaxation (4 atoms, 486 k-points, 6 steps): 10 s on 4 vCPUs (AMD EPYC).", "r²SCAN relaxation (4 atoms, 2,700 k-points, 5 steps): 14 s on 16 vCPUs (AMD EPYC).", "B3LYP relaxation (4 atoms, 405 k-points, 6 steps): 2.5 min on 16 vCPUs (AMD EPYC).", "Together these used 48 vCPU-minutes."]}}